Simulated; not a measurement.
{"material": "amorphous SiO₂/largely crystalline HfO₂ with an oxide layer of Gd, at 3.6×10¹⁴ cations/cm²", "family": "thinner and thicker dipole layers between amorphous silica and largely crystalline hafnia", "design": {"dopant": "Gd", "codopant": null, "share": 50, "cations": 4}, "added_cations_1e14_per_cm2": {"Gd": 3.63}, "method": "Learned potentials made this structure. NEP89 quenched the two films, and PET-MAD relaxed them, and then, with every mass set to 25 u, melted the middle of the stack at 5000 K, held it at 3200 K for 4.5 ps, cooled it to 1400 K in 9 ps and then to 100 K, and relaxed it. r²SCAN in VASP at 420 eV (PAW, Γ point, dipole correction) then relaxed it for up to 12 steps, towards 0.12 eV/Å. Atoms tagged 0 stayed where the potentials put them, and those tagged 2 moved as one body. A threshold shift is the vacuum step of a blank, which is the same stack with a layer of HfO₂, less this stack's. The learned potential is poor for open 4f shells, so it melted Y in place of Gd, and only the DFT relaxation tells the two apart. There Gd is trivalent, with its 4f electrons held in the core, so their levels are left out of the gap. Our DFT code has no PAW file of Eu, Gd or Yb with 4f in the core, so VASP calculated these cells. The undoped ones are our DFT code's. The blank's layer has as many cations as this one. What HSE06 adds to the blank is taken from a blank with eight. No cell was tested for whether bonds still join the silica to the hafnia.", "check_against_measurements": "At this dose the method failed its check. With La, Al and Y, mean shifts from the blank were 0.165 V off, where predicting no shift gives 0.166, though the three came out in the measured order. From the stack with no layer, which wasn't the check's zero, they were 0.05 V off. The measured values were interpolated or scaled from other doses, and the other elements and quantities are unchecked at this one. Measured with Gd alone, in other stacks: about −0.35 V from a cap of unknown dose, though +0.11 V without the gate's silicon overlayer (Caraveo-Frescas et al., Applied Physics Letters, 2012).", "limits": "There is no silicon channel, gate metal or fixed charge, and the layer was put at the interface by hand. The potentials have no explicit long-range electrostatics. PET-MAD's energies favour large dipoles more than r²SCAN's do, so it probably exaggerates differences between layers. The slab's free faces can set its gap. The melt's height is fixed by an assumed volume for each oxide, which the added thickness mostly repeats.", "note": "This is one small glass. Its step scatters from glass to glass by 0.6 to 1.2 V, depending on the layer, so only the mean of many is a prediction. A state's shares are of its weight inside VASP's PAW spheres, and another division would give other shares.", "zero_of_the_shifts": "The blank only adds HfO₂ to HfO₂, which should shift nothing, yet its vacuum step lies 0.21 ± 0.05 V from that of the stack with no layer, for an unknown cause. So the zero of these shifts is unsure by about that much, and those from the blank were mostly more negative than the measured ones.", "threshold_shift_of_all_cells_V": {"mean": -0.266, "standard_error": 0.08, "cells": 127, "mean_from_the_stack_with_no_layer": -0.051}, "r2SCAN": {"vacuum_step_hafnia_less_silica_eV": -1.299, "slab_gap_eV": 4.078, "highest_filled_state_shares": {"O": 0.98, "Si": 0.01, "Hf": 0.0, "Gd": 0.01}, "lowest_empty_state_shares": {"O": 0.14, "Si": 0.0, "Hf": 0.86, "Gd": 0.0}, "threshold_shift_V": -0.296, "largest_force_left_eV_per_angstrom": 0.093, "dopants": {"Gd": {"effective_coordination_number": 4.82, "oxygen_bond_angstrom": 2.272, "share_of_its_oxygens_on_Si": 0.71, "share_of_its_oxygens_on_Hf": 0.29}}, "Si_O_Si_bridges": 42, "oxygens_on_one_Si": 12, "O_O_bonds": 0}, "structure_from_the_learned_potentials": {"cell_angstrom": [10.5, 10.5, 28.0], "elements": "O O Si O O O O O O Si Si O Si Si Si O O O Si O O O Si O O O Si Si O O Si O O O Si O Si O O Si O O O O O Si O Si O Si Si O O Si Si Si O O O O O Si O O O O Si Si O O O O Hf O O Hf Hf O O Hf O O O Hf O O O O O O O O O Hf O O O Hf Hf O O Hf O Hf O O Hf O Hf O Hf O O O Hf O Hf Hf O O O O O Hf Hf O Hf Hf Hf Hf O O O O O O Hf O O O O Hf O O Gd O O Gd Gd O O O O Gd", "tags": "0111101110000010111110111110000101101110001000100110001101101110110101012112212111112221121122221122211112222121211112222211211211111122112222221111111111", "positions_angstrom": [[4.499, 5.243, 8.157], [2.191, 0.025, 12.134], [6.97, 4.127, 11.455], [4.812, 0.06, 14.009], [4.377, 7.076, 13.333], [5.368, 9.921, 7.986], [10.261, 5.722, 10.696], [0.585, 9.275, 10.487], [2.053, 2.557, 9.755], [0.792, 3.009, 8.807], [7.914, 2.068, 6.533], [8.447, 5.785, 8.666], [2.76, 0.124, 5.792], [0.438, 2.083, 6.022], [8.822, 6.269, 10.164], [2.792, 8.955, 5.379], [3.524, 2.513, 12.131], [8.817, 7.89, 10.248], [2.694, 3.33, 11.064], [7.792, 5.503, 11.16], [9.357, 9.018, 12.54], [0.823, 3.657, 5.638], [4.315, 7.655, 11.819], [6.168, 0.948, 9.989], [8.678, 0.08, 10.58], [7.741, 2.617, 11.237], [2.181, 9.454, 10.958], [3.788, 9.513, 8.18], [1.086, 4.467, 8.088], [6.609, 2.054, 5.528], [2.963, 7.455, 6.21], [4.891, 6.69, 10.596], [4.731, 3.863, 5.902], [6.769, 4.072, 13.061], [4.663, 5.257, 9.812], [4.02, 1.155, 5.374], [3.88, 6.554, 14.832], [1.532, 10.063, 15.262], [7.01, 8.916, 13.919], [8.201, 5.135, 7.209], [9.337, 1.757, 5.78], [6.716, 5.608, 6.64], [9.351, 9.218, 15.099], [8.079, 3.522, 7.237], [2.84, 0.066, 7.412], [6.01, 0.874, 8.402], [5.821, 4.199, 10.313], [5.057, 2.26, 6.06], [9.622, 5.495, 6.439], [10.434, 4.199, 11.263], [7.411, 1.016, 10.999], [3.342, 8.028, 7.687], [1.396, 0.926, 5.332], [5.08, 5.308, 6.628], [10.455, 10.483, 15.251], [8.589, 8.454, 13.844], [7.493, 1.018, 7.723], [2.767, 8.018, 11.506], [3.893, 2.317, 16.898], [1.676, 6.366, 6.227], [3.32, 4.668, 10.412], [5.916, 9.86, 13.112], [10.132, 3.238, 9.95], [4.261, 6.503, 5.829], [3.229, 9.717, 9.705], [8.729, 6.888, 14.07], [0.707, 5.04, 6.576], [9.532, 9.195, 10.938], [0.707, 1.94, 7.604], [5.127, 5.591, 15.215], [5.08, 1.998, 7.673], [6.933, 0.576, 12.506], [9.0, 4.613, 21.129], [5.514, 10.073, 18.973], [5.323, 8.965, 11.877], [3.748, 2.026, 22.234], [7.248, 2.027, 22.236], [1.901, 3.14, 15.115], [5.497, 5.975, 22.609], [2.159, 8.898, 16.959], [8.969, 10.094, 19.007], [2.246, 7.404, 18.388], [9.001, 7.376, 18.722], [8.923, 8.877, 17.329], [0.244, 8.749, 20.853], [9.001, 3.17, 22.658], [3.748, 8.748, 20.85], [3.877, 7.766, 16.065], [10.009, 1.158, 14.289], [3.752, 6.027, 20.65], [0.362, 5.095, 16.812], [1.931, 4.921, 18.996], [7.242, 8.747, 20.851], [8.992, 9.861, 21.136], [7.246, 6.028, 20.65], [8.993, 0.727, 22.608], [2.067, 2.127, 18.693], [0.345, 6.328, 18.408], [5.496, 9.865, 21.139], [7.252, 3.498, 20.842], [1.997, 3.168, 22.652], [0.21, 1.134, 18.561], [5.496, 2.149, 18.846], [5.475, 3.573, 17.4], [7.175, 4.954, 16.997], [0.248, 6.029, 20.649], [5.5, 4.615, 21.127], [5.496, 0.73, 22.615], [0.245, 7.272, 22.239], [10.14, 0.118, 16.863], [3.746, 7.273, 22.239], [3.878, 10.075, 17.029], [8.992, 8.416, 22.663], [5.56, 4.862, 19.016], [8.959, 3.624, 17.265], [0.198, 2.601, 17.151], [7.264, 6.291, 18.501], [0.246, 2.025, 22.233], [1.996, 5.973, 22.605], [3.75, 3.497, 20.84], [1.996, 0.726, 22.606], [0.244, 0.778, 20.649], [0.282, 7.99, 17.047], [7.236, 1.027, 18.524], [7.242, 7.272, 22.24], [9.019, 4.901, 18.893], [2.083, 3.497, 17.103], [1.996, 9.86, 21.134], [5.566, 8.9, 17.218], [3.741, 6.122, 18.602], [2.355, 6.055, 14.73], [7.191, 2.448, 16.935], [8.88, 3.951, 15.192], [1.881, 10.101, 18.696], [3.754, 0.778, 20.652], [1.996, 8.416, 22.662], [3.764, 0.984, 18.492], [8.914, 2.156, 18.807], [7.243, 0.778, 20.652], [0.248, 3.498, 20.838], [5.493, 8.419, 22.668], [2.0, 4.612, 21.127], [8.996, 5.975, 22.607], [5.499, 3.172, 22.654], [7.207, 5.541, 14.772], [3.735, 4.786, 17.178], [5.398, 7.386, 18.54], [2.934, 1.175, 13.73], [0.669, 4.746, 14.452], [7.186, 10.143, 17.024], [7.281, 7.636, 16.834], [1.423, 4.011, 11.889], [9.647, 3.92, 12.642], [8.41, 2.482, 13.663]]}, "structure_after_r2SCAN": {"cell_angstrom": [10.5, 10.5, 28.0], "elements": "O O Si O O O O O O Si Si O Si Si Si O O O Si O O O Si O O O Si Si O O Si O O O Si O Si O O Si O O O O O Si O Si O Si Si O O Si Si Si O O O O O Si O O O O Si Si O O O O Hf O O Hf Hf O O Hf O O O Hf O O O O O O O O O Hf O O O Hf Hf O O Hf O Hf O O Hf O Hf O Hf O O O Hf O Hf Hf O O O O O Hf Hf O Hf Hf Hf Hf O O O O O O Hf O O O O Hf O O Gd O O Gd Gd O O O O Gd", "tags": "0111101110000010111110111110000101101110001000100110001101101110110101012112212111112221121122221122211112222121211112222211211211111122112222221111111111", "positions_angstrom": [[4.499, 5.243, 8.157], [2.215, -0.018, 12.114], [6.977, 4.053, 11.346], [4.956, -0.065, 13.958], [4.494, 6.987, 13.199], [5.368, 9.921, 7.986], [10.244, 5.7, 10.683], [0.644, 9.268, 10.369], [2.05, 2.56, 9.75], [0.792, 3.009, 8.807], [7.914, 2.068, 6.533], [8.447, 5.785, 8.666], [2.76, 0.124, 5.792], [0.438, 2.083, 6.022], [8.812, 6.258, 10.15], [2.792, 8.955, 5.379], [3.524, 2.495, 12.118], [8.829, 7.876, 10.153], [2.691, 3.32, 11.063], [7.769, 5.471, 11.126], [9.45, 8.96, 12.384], [0.823, 3.657, 5.638], [4.347, 7.617, 11.706], [6.146, 0.903, 9.985], [8.724, 0.049, 10.434], [7.754, 2.551, 11.114], [2.212, 9.431, 10.925], [3.788, 9.513, 8.18], [1.086, 4.467, 8.088], [6.609, 2.054, 5.528], [2.963, 7.455, 6.21], [4.933, 6.664, 10.499], [4.731, 3.863, 5.902], [6.706, 3.948, 12.931], [4.674, 5.218, 9.781], [4.02, 1.155, 5.374], [3.872, 6.33, 14.593], [1.482, 9.837, 15.06], [7.065, 8.654, 13.64], [8.201, 5.135, 7.209], [9.337, 1.757, 5.78], [6.716, 5.608, 6.64], [9.334, 9.011, 14.879], [8.079, 3.522, 7.237], [2.84, 0.066, 7.412], [6.01, 0.874, 8.402], [5.839, 4.14, 10.203], [5.057, 2.26, 6.06], [9.622, 5.495, 6.439], [10.396, 4.157, 11.195], [7.455, 0.951, 10.901], [3.342, 8.028, 7.687], [1.396, 0.926, 5.332], [5.08, 5.308, 6.628], [10.418, 10.286, 15.008], [8.657, 8.254, 13.59], [7.493, 1.018, 7.723], [2.789, 7.977, 11.448], [3.781, 2.052, 16.495], [1.676, 6.366, 6.227], [3.345, 4.659, 10.447], [5.995, 9.739, 12.983], [10.093, 3.209, 9.889], [4.261, 6.503, 5.829], [3.268, 9.724, 9.703], [8.883, 6.693, 13.787], [0.707, 5.04, 6.576], [9.59, 9.178, 10.79], [0.707, 1.94, 7.604], [5.04, 5.27, 14.959], [5.08, 1.998, 7.673], [7.028, 0.452, 12.408], [8.898, 4.332, 20.76], [5.436, 9.824, 18.625], [5.32, 8.944, 11.731], [3.647, 1.745, 21.866], [7.147, 1.746, 21.868], [1.784, 3.008, 14.854], [5.396, 5.694, 22.241], [2.095, 8.642, 16.692], [8.855, 9.829, 18.676], [2.171, 7.146, 18.094], [8.897, 7.115, 18.373], [8.845, 8.634, 17.015], [0.143, 8.469, 20.484], [8.899, 2.89, 22.29], [3.646, 8.468, 20.481], [3.88, 7.482, 15.87], [9.979, 0.978, 14.076], [3.65, 5.746, 20.282], [0.376, 4.928, 16.528], [1.853, 4.667, 18.672], [7.141, 8.467, 20.483], [8.891, 9.581, 20.767], [7.144, 5.748, 20.282], [8.892, 0.446, 22.24], [1.986, 1.865, 18.342], [0.279, 6.115, 18.108], [5.394, 9.584, 20.77], [7.151, 3.218, 20.474], [1.896, 2.887, 22.284], [0.113, 0.924, 18.249], [5.391, 1.898, 18.44], [5.354, 3.338, 17.006], [7.056, 4.693, 16.718], [0.147, 5.748, 20.281], [5.399, 4.334, 20.759], [5.395, 0.449, 22.247], [0.143, 6.991, 21.87], [10.051, -0.086, 16.605], [3.645, 6.992, 21.87], [3.799, 9.814, 16.716], [8.891, 8.136, 22.295], [5.441, 4.59, 18.662], [8.813, 3.37, 17.001], [0.076, 2.425, 16.892], [7.167, 6.047, 18.181], [0.145, 1.745, 21.864], [1.894, 5.692, 22.237], [3.649, 3.216, 20.472], [1.895, 0.446, 22.237], [0.143, 0.497, 20.281], [0.214, 7.776, 16.785], [7.127, 0.763, 18.166], [7.141, 6.992, 21.871], [8.92, 4.651, 18.575], [1.957, 3.293, 16.815], [1.894, 9.579, 20.765], [5.49, 8.65, 16.894], [3.678, 5.879, 18.256], [2.326, 5.973, 14.418], [7.103, 2.187, 16.562], [8.817, 3.865, 15.007], [1.803, 9.847, 18.379], [3.652, 0.497, 20.283], [1.894, 8.135, 22.293], [3.675, 0.746, 18.13], [8.784, 1.885, 18.49], [7.142, 0.498, 20.284], [0.147, 3.217, 20.47], [5.392, 8.139, 22.299], [1.898, 4.331, 20.759], [8.895, 5.694, 22.239], [5.397, 2.892, 22.285], [7.173, 5.48, 14.551], [3.625, 4.524, 16.864], [5.338, 7.131, 18.219], [3.008, 1.128, 13.738], [0.566, 4.715, 14.212], [7.11, 9.876, 16.684], [7.203, 7.362, 16.469], [1.381, 3.988, 11.837], [9.568, 3.82, 12.52], [8.349, 2.32, 13.554]]}, "run_times": ["melt and quench of 2 cells with the learned potential PET-MAD, 64 runs (154 atoms): 1,945 to 4,539 s each on 4 vCPUs (AMD EPYC, Intel Xeon).", "r²SCAN relaxation in VASP, 128 runs (154 atoms): 628 to 22,147 s each on 16 vCPUs (AMD EPYC, Intel Xeon).", "HSE06 single point in VASP, 4 runs (154 atoms): 990 to 1,889 s each on 16 vCPUs (AMD EPYC)."]}